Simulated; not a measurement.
{"formula": "CrP4O12", "space_group": "P-1", "property": "phonon spectrum", "method": {"name": "harmonic phonons by finite displacements in r²SCAN+U", "program": "The DFT code for the forces and phonopy 4.13 for the interpolation, with our own scripts for the force constants and sums", "known_error": "In our tests of r²SCAN on magnetic insulators, mostly with a U, the highest optical frequency at Γ, without any longitudinal shift, was typically 1% from the measured one and at worst 35% (17 crystals), and the entropy, which lacks the spins' part, up to 22% too low (4)."}, "notes": ["The force constants are from frozen waves at 8 distinct wavevectors, on a superlattice that is at least 10 Å across. The softest waves were calculated again with more k-points.", "The sums over the modes are given whether or not the crystal survives to each temperature, and leave out anharmonicity, thermal expansion and the spins' part.", "An instability between the calculated wavevectors could be missed, as could a weak one to a uniform strain.", "The Debye temperature is that of a Debye spectrum with the same mean frequency, and can lie far from the usual one, which rests on the sound waves.", "Wavevectors q are in the reciprocal axes of the conventional cell.", "The remaining notes are on the crystal's structure and ground state.", "In our tests on oxides, the gap in r²SCAN with a U missed measured ones by 0.5 eV on average, and was about as often too wide as too narrow.", "r²SCAN+U can choose the wrong magnetic order, or give one to a crystal that really has none.", "With a U, an order of the d orbitals can distort a crystal far more than it really does."], "caution": "Some of these results are doubtful; see the notes after them.", "structure": {"cell": {"a": 5.157, "b": 8.868, "c": 10.716, "alpha": 69.63, "beta": 83.79, "gamma": 81.5}, "sites": [["Cr", "1a", 0, 0, 0], ["Cr", "1g", 0, 0.5, 0.5], ["P", "2i", 0.111, 0.2847, 0.0962], ["P", "2i", 0.228, 0.6167, 0.7045], ["P", "2i", 0.4571, 0.7305, 0.4385], ["P", "2i", 0.4653, 0.9877, 0.1842], ["O", "2i", 0.0061, 0.5702, 0.645], ["O", "2i", 0.0178, 0.2185, 0.0017], ["O", "2i", 0.0928, 0.7411, 0.7762], ["O", "2i", 0.185, 0.4555, 0.0479], ["O", "2i", 0.2442, 0.0351, 0.8389], ["O", "2i", 0.2518, 0.3149, 0.576], ["O", "2i", 0.2852, 0.6246, 0.4121], ["O", "2i", 0.3019, 0.9219, 0.1133], ["O", "2i", 0.3685, 0.1738, 0.1633], ["O", "2i", 0.3715, 0.7489, 0.5795], ["O", "2i", 0.3983, 0.9117, 0.3425], ["O", "2i", 0.41, 0.485, 0.7828]], "relaxed_in": "r²SCAN+U (U = 1 eV on Cr)", "starting_structure": "a calculated one from the Alexandria database"}, "values": {"has_imaginary_modes": false, "highest_frequency_cm-1": 1295, "optical_frequencies_at_gamma_cm-1": [68, 73, 81, 81, 98, 106, 137, 139, 146, 146, 155, 156, 180, 181, 187, 196, 207, 210, 215, 224, 238, 245, 256, 258, 259, 262, 288, 299, 304, 314, 316, 325, 329, 334, 337, 350, 357, 365, 374, 375, 389, 403, 406, 409, 418, 426, 434, 442, 444, 467, 472, 484, 503, 507, 515, 520, 527, 543, 549, 550, 563, 567, 572, 581, 612, 618, 632, 712, 716, 719, 740, 749, 756, 760, 775, 867, 882, 909, 926, 931, 983, 1010, 1018, 1033, 1040, 1057, 1074, 1095, 1098, 1141, 1150, 1156, 1169, 1175, 1215, 1220, 1259, 1287, 1288], "frequencies_at_zone_boundary_cm-1": {"q = (0, 1/2, 1/2)": [35, 49, 58, 76, 78, 81, 90, 101, 104, 107, 136, 145, 148, 150, 158, 166, 173, 184, 198, 215, 215, 222, 233, 237, 245, 255, 262, 264, 278, 282, 294, 296, 301, 311, 320, 322, 335, 337, 351, 361, 365, 380, 385, 386, 392, 409, 412, 422, 429, 445, 450, 453, 472, 473, 482, 490, 497, 502, 518, 523, 543, 553, 559, 567, 574, 581, 590, 608, 613, 631, 713, 717, 722, 744, 746, 755, 756, 776, 867, 882, 912, 930, 930, 992, 1017, 1020, 1024, 1048, 1053, 1075, 1093, 1097, 1141, 1141, 1164, 1171, 1179, 1215, 1220, 1251, 1284, 1295], "q = (0, 1/2, 0)": [37, 46, 56, 59, 65, 86, 86, 95, 109, 122, 139, 139, 145, 151, 166, 170, 175, 187, 203, 209, 212, 221, 227, 239, 245, 256, 262, 267, 271, 275, 285, 304, 308, 311, 324, 329, 329, 346, 354, 355, 362, 376, 382, 384, 400, 407, 409, 414, 432, 432, 449, 459, 467, 476, 490, 496, 503, 510, 514, 521, 537, 547, 550, 565, 569, 587, 594, 613, 618, 623, 715, 716, 722, 745, 746, 758, 759, 773, 865, 899, 913, 920, 933, 984, 1011, 1017, 1034, 1049, 1054, 1070, 1096, 1096, 1141, 1143, 1165, 1166, 1181, 1215, 1220, 1254, 1284, 1294], "q = (0, 0, 1/2)": [47, 48, 55, 59, 59, 73, 89, 97, 109, 112, 130, 147, 148, 152, 159, 164, 184, 186, 192, 218, 218, 222, 238, 238, 240, 245, 258, 264, 264, 285, 294, 312, 312, 316, 326, 328, 329, 345, 349, 354, 357, 376, 382, 394, 395, 402, 405, 418, 421, 444, 448, 456, 457, 482, 493, 498, 508, 511, 521, 523, 535, 542, 560, 562, 567, 578, 584, 615, 616, 625, 710, 720, 722, 742, 749, 757, 757, 775, 865, 896, 913, 918, 939, 983, 1014, 1024, 1029, 1040, 1056, 1071, 1097, 1099, 1142, 1148, 1158, 1166, 1178, 1215, 1220, 1255, 1288, 1288], "q = (1/2, 0, 0)": [52, 61, 74, 84, 94, 105, 111, 115, 134, 139, 148, 150, 158, 166, 171, 179, 184, 202, 204, 214, 215, 224, 231, 244, 250, 257, 262, 264, 278, 280, 293, 299, 307, 310, 318, 322, 325, 338, 348, 349, 362, 364, 371, 384, 391, 397, 402, 411, 425, 432, 435, 451, 474, 477, 478, 491, 502, 515, 516, 530, 544, 553, 557, 560, 570, 570, 589, 617, 620, 636, 706, 709, 728, 742, 749, 760, 768, 788, 867, 882, 907, 924, 938, 983, 1006, 1008, 1033, 1043, 1055, 1074, 1089, 1102, 1146, 1149, 1161, 1169, 1175, 1225, 1241, 1265, 1283, 1286], "q = (1/2, 0, 1/2)": [61, 75, 79, 91, 95, 103, 111, 115, 125, 128, 142, 154, 155, 166, 172, 178, 181, 185, 198, 217, 223, 225, 247, 248, 254, 255, 257, 270, 278, 287, 292, 299, 300, 309, 316, 320, 323, 329, 350, 357, 362, 364, 367, 385, 387, 404, 405, 412, 415, 437, 437, 449, 460, 471, 489, 491, 510, 520, 523, 526, 541, 545, 559, 561, 568, 578, 582, 620, 624, 631, 705, 707, 735, 745, 746, 757, 773, 785, 865, 897, 907, 922, 924, 975, 1006, 1026, 1029, 1040, 1053, 1071, 1096, 1101, 1140, 1151, 1163, 1168, 1175, 1226, 1241, 1264, 1282, 1287], "q = (1/2, 1/2, 1/2)": [61, 72, 76, 82, 91, 106, 108, 120, 128, 141, 143, 156, 158, 169, 175, 183, 190, 196, 208, 212, 216, 221, 238, 248, 248, 253, 254, 262, 275, 276, 296, 302, 306, 308, 319, 320, 322, 335, 342, 344, 364, 374, 379, 387, 392, 395, 403, 416, 424, 428, 444, 451, 458, 468, 475, 489, 506, 509, 516, 533, 552, 554, 561, 563, 578, 578, 581, 615, 616, 638, 701, 710, 737, 740, 753, 755, 769, 787, 868, 884, 903, 927, 932, 988, 993, 1015, 1032, 1047, 1053, 1071, 1095, 1097, 1142, 1152, 1160, 1171, 1181, 1225, 1244, 1260, 1282, 1288], "q = (1/2, 1/2, 0)": [70, 71, 79, 93, 94, 106, 110, 120, 123, 131, 143, 150, 155, 171, 176, 180, 185, 200, 201, 211, 218, 224, 240, 244, 245, 256, 258, 265, 277, 287, 289, 299, 306, 315, 316, 320, 323, 325, 350, 356, 360, 365, 369, 387, 389, 396, 399, 424, 425, 426, 440, 449, 459, 473, 480, 500, 503, 511, 526, 532, 542, 542, 553, 561, 571, 581, 590, 613, 626, 632, 704, 714, 731, 747, 749, 754, 771, 785, 865, 901, 906, 922, 932, 955, 1008, 1027, 1032, 1044, 1051, 1067, 1096, 1097, 1144, 1149, 1159, 1176, 1176, 1225, 1244, 1260, 1283, 1287]}, "dispersion_cm-1": {"(ζ, 0, 0)": {"ζ = 0": [0, 0, 0, 68, 73, 81, 81, 98, 106, 137, 139, 145, 146, 155, 156, 180, 181, "…", 1215, 1220, 1259, 1287, 1288], "ζ = 1/4*": [40, 56, 68, 75, 77, 88, 103, 112, 123, 130, 139, 145, 155, 166, 171, "…", 1221, 1236, 1257, 1286, 1287], "ζ = 1/2": [52, 61, 74, 84, 94, 105, 111, 115, 134, 139, 148, 150, 158, 166, 171, "…", 1225, 1241, 1265, 1283, 1286]}, "(0, ζ, 0)": {"ζ = 0": [0, 0, 0, 68, 73, 81, 81, 98, 106, 137, 139, 145, 146, 155, 156, 180, 181, "…", 1215, 1220, 1259, 1287, 1288], "ζ = 1/4*": [26, 35, 43, 65, 75, 77, 89, 98, 104, 125, 138, 144, 148, 151, 164, "…", 1215, 1220, 1256, 1285, 1292], "ζ = 1/2": [37, 46, 56, 59, 65, 86, 86, 95, 109, 122, 139, 139, 145, 151, 166, "…", 1215, 1220, 1254, 1284, 1294]}, "(0, 0, ζ)": {"ζ = 0": [0, 0, 0, 68, 73, 81, 81, 98, 106, 137, 139, 145, 146, 155, 156, 180, 181, "…", 1215, 1220, 1259, 1287, 1288], "ζ = 1/4*": [23, 35, 41, 67, 70, 80, 86, 95, 101, 114, 139, 149, 149, 156, 157, "…", 1215, 1220, 1257, 1288, 1288], "ζ = 1/2": [47, 48, 55, 59, 59, 73, 89, 97, 109, 112, 130, 147, 148, 152, 159, "…", 1215, 1220, 1255, 1288, 1288]}}, "density_of_states": {"bin_width_cm-1": 100, "percent_of_modes": [6, 12, 13, 14, 10, 11, 3, 8, 2, 4, 8, 5, 5]}, "mean_frequency_cm-1": 538, "mean_frequency_by_element_cm-1": {"Cr": 331, "P": 616, "O": 530}, "debye_temperature_of_the_mean_frequency_K": 1033, "widest_gap_cm-1": 76, "branch_groups": [{"branches": 67, "range_cm-1": [0, 594], "kinetic_energy_percent": {"O": 73, "P": 19}}, {"branches": 3, "range_cm-1": [608, 638], "kinetic_energy_percent": {"O": 70, "P": 20}}, {"branches": 8, "range_cm-1": [701, 788], "kinetic_energy_percent": {"P": 50, "O": 49}}, {"branches": 1, "range_cm-1": [864, 868], "kinetic_energy_percent": {"O": 78, "P": 21}}, {"branches": 4, "range_cm-1": [881, 939], "kinetic_energy_percent": {"O": 76, "P": 24}}, {"branches": 6, "range_cm-1": [955, 1057], "kinetic_energy_percent": {"O": 80, "P": 20}}, {"branches": 1, "range_cm-1": [1067, 1075], "kinetic_energy_percent": {"O": 77, "P": 23}}, {"branches": 2, "range_cm-1": [1089, 1102], "kinetic_energy_percent": {"O": 82, "P": 18}}, {"branches": 5, "range_cm-1": [1139, 1181], "kinetic_energy_percent": {"O": 65, "P": 35}}, {"branches": 3, "range_cm-1": [1215, 1265], "kinetic_energy_percent": {"O": 56, "P": 44}}, {"branches": 2, "range_cm-1": [1282, 1295], "kinetic_energy_percent": {"O": 63, "P": 37}}], "zero_point_energy_meV_per_atom": 100.1, "vibrational_free_energy_meV_per_atom": {"50 K": 100, "100 K": 99, "200 K": 92, "298 K": 80, "600 K": 13, "1000 K": -126}, "vibrational_entropy_J_per_K_mol_atoms": {"50 K": 1.1, "100 K": 3.5, "200 K": 9.3, "298 K": 14.6, "600 K": 27.4, "1000 K": 38.8}, "isochoric_heat_capacity_J_per_K_mol_atoms": {"50 K": 2.1, "100 K": 5.5, "200 K": 11.4, "298 K": 15.3, "600 K": 21.0, "1000 K": 23.3}, "isochoric_specific_heat_at_298_K_J_per_g_K": 0.705, "mean_on_site_force_constant_N_per_m": {"Cr": 422, "P": 949, "O": 380}, "rms_displacement_along_one_axis_at_298_K_Å": null, "rms_displacement_along_one_axis_at_0_K_Å": null, "rms_displacement_by_axis_at_298_K_Å": null}, "ground_state": {"method": "r²SCAN+U", "program": "dft", "energy_above_hull_meV_per_atom": 73, "magnetic_order": "ferromagnetic", "kind_of_order_is_decided_in_this_method": false}, "notes_on_the_results": {"notes": ["With so small a gap the electrons are smeared by 0.15 eV, as a metal's are, which can put some of them across it.", "The band gap in r²SCAN+U is too small for Born charges, so the LO–TO splitting is left out near Γ, and the top of each band of modes may be too low. So may the highest frequency, and any gap between the bands may be too wide or not be real.", "No mode is imaginary at the wavevectors that were calculated. Between them the interpolation dips to 16i cm⁻¹ in a few modes, which is probably its own error. Calculated directly at q = (1/8, 1/8, 0), where it gave 16i, the lowest mode is 26 cm⁻¹.", "The zone's boundary is listed only where a wave doubles the cell. The softest mode there has 61% of its kinetic energy on O and 29% on P. O moves furthest.", "The displacements are unsettled and may be far off, and the sums at 50 to 200 K are less sure than the rest, since they rest on the longest waves, which the interpolation makes too soft.", "The forces are those of its calculated ferromagnetic order at 0 K.", "Its d or f orbitals are ordered, and how its modes split depends on which of their states the search found.", "The dispersion's lines are in the reciprocal axes of the conventional cell, and run from Γ up to the wave that doubles the primitive cell. A point with * is interpolated, which is least sure for the lowest branches, and can make a real mode imaginary. Here the interpolation may well make the lowest modes too soft. Without the LO–TO splitting, its longitudinal modes may be too low at ζ = 0, and any interpolated point is less sure. Only the lowest and the highest modes are listed, and … stands for the rest.", "The remaining notes are on the crystal's structure and ground state.", "The crystal's relaxation moved far from the starting structure.", "The crystal's relaxation began in space group C2/m with 34 atoms in the primitive cell, and didn't keep that symmetry.", "The magnetic order is undecided, since an order that lay near or below parallel spins in rougher runs has no final run on this structure."]}, "run_times": {"this_property": ["r²SCAN+U single point, 633 runs (spin-polarised): from 61 s (34 atoms, 128 k-points) to 24 min (68 atoms, 144 k-points) on 16 vCPUs, summing to 65 h.", "r²SCAN+U single point, 51 runs (272 atoms, 16 k-points, spin-polarised): 12 to 27 min each on 32 vCPUs (Intel Xeon), summing to 16 h.", "phonopy, phonon spectrum and thermal properties from given force constants (34 atoms): 5 s on 4 vCPUs (AMD EPYC).", "phonopy, phonon density of states from given force constants (34 atoms): 3 s on 4 vCPUs (Intel Xeon).", "phonopy, phonon dispersion from given force constants (34 atoms): 1 s on 4 vCPUs (Intel Xeon).", "Together these used 1535 vCPU-hours."]}}